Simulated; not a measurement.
{"formula": "Cu2HgSnSe3S", "space_group": "Cm", "property": "dielectric response", "method": {"name": "r²SCAN perturbation theory, at 0 K", "program": "dft", "known_error": "In our tests against measurements, in r²SCAN, electronic permittivities were typically 5% off (81 crystals)."}, "notes": ["HSE06, or a U, can also open a gap in a crystal that is really a metal, and an insulator's response then doesn't apply to it.", "The remaining notes are on the crystal's structure and ground state.", "The ground state's two gaps alone don't show whether spin–orbit coupling has inverted the bands.", "r²SCAN puts Cu's and Ag's filled d levels too high, so such a compound's gap is typically 0.6 to 1.1 eV too narrow, and can close."], "values": {"static_permittivity": null, "electronic_permittivity": null, "ionic_permittivity": null, "refractive_index": null, "principal_refractive_indices": null, "birefringence": null, "reflectance_below_the_gap": null, "electronic_polarisability_Å3_per_formula_unit": null, "static_permittivity_tensor": null, "electronic_permittivity_tensor": null, "born_charges_e": null, "infrared_active_frequencies_cm-1": null, "permittivity_that_each_adds": null, "other_optical_frequencies_cm-1": null, "highest_polar_longitudinal_frequency_cm-1": null}, "structure": {"cell": {"a": 8.185, "b": 8.199, "c": 6.979, "beta": 125.59}, "sites": [["Cu", "4b", 0, 0.2354, 0], ["Hg", "2a", 0.4898, 0, 0.4815], ["Sn", "2a", 0.9987, 0, 0.4839], ["Se", "2a", 0.611, 0, 0.1987], ["Se", "4b", 0.1371, 0.2431, 0.7715], ["S", "2a", 0.0982, 0, 0.2107]], "relaxed_in": "r²SCAN", "starting_structure": "a calculated one from the Open Quantum Materials Database"}, "ground_state": {"method": "r²SCAN", "program": "dft", "energy_above_hull_meV_per_atom": 11, "magnetic_order": "none"}, "notes_on_the_results": {"notes": ["No permittivity is given. In r²SCAN the crystal has no gap, so it screens a steady field completely.", "The crystal has no gap in r²SCAN, and a separate run found one of 0.41 eV in HSE06. Band gap in HSE06, with spin–orbit coupling: 0.36 eV, against 0.41 eV without it."]}}